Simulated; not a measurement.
{"formula": "Ag3CuF6", "space_group": "P2_1/c", "property": "magnetic ground state among collinear orders", "method": {"name": "r²SCAN+U (U = 3 eV on Cu)", "program": "dft", "known_error": "It can choose the wrong order, or give one to a crystal that really has none, and on three antiferromagnets of divalent Cu in our tests, r²SCAN with a U made the strongest coupling 1.3 to 1.9 times the measured one. Its competing phases and elements may have used one too. Put on one zero, their energies agreed within 0.13 meV per atom in nine of ten, but about one magnetic run in fifty ended in another state."}, "notes": ["The moments are spins alone, and a site's is that within a sphere whose radius is about 0.4 of its atom's shortest bond.", "A label such as Ag1 counts that element's sites, in the structure's order.", "Where Cu is beyond divalent, the gap and the moments can be false: r²SCAN with a U gave both to LaCuO₃, whose films are paramagnetic metals (Wang et al., arXiv:2504.07369, 2025)."], "caution": "Some of these results are doubtful; see the notes after them.", "structure": {"cell": {"a": 5.77, "b": 5.932, "c": 9.708, "beta": 126.18}, "sites": [["Ag", "2a", 0, 0, 0], ["Ag", "4e", 0.2283, 0.0607, 0.7516], ["Cu", "2d", 0.5, 0, 0.5], ["F", "4e", 0.1241, 0.2006, 0.4447], ["F", "4e", 0.2914, 0.7295, 0.4427], ["F", "4e", 0.3703, 0.0412, 0.2646]], "relaxed_in": "r²SCAN+U (U = 3 eV on Cu)", "starting_structure": "a calculated one from the Open Quantum Materials Database"}, "values": {"magnetic_order": "antiferromagnetic", "kind_of_order_is_decided_in_this_method": true, "net_moment_μB_per_formula_unit": 0.0, "site_moments_μB": {"Ag1": [0.49, -0.49], "Cu": [0.79, -0.79], "F1": [0.11, -0.11], "F2": [0.05, -0.05]}, "list_of_orders": [{"order": "the ground state's order (spins opposed in all of the Ag1–Cu pairs at 3.93 Å, none at 4.13 Å and none of the Ag1–Ag1 pairs at 5.77 Å)", "energy_meV_per_magnetic_atom": -25}, {"order": "spins opposed in all of the Ag1–Cu pairs at 3.93 Å, half at 4.13 Å and all of the Ag1–Ag1 pairs at 5.77 Å", "energy_meV_per_magnetic_atom": -19.9}, {"order": "spins opposed in all of the Ag1–Cu pairs at 3.93 Å, half at 4.13 Å and none of the Ag1–Ag1 pairs at 5.77 Å", "energy_meV_per_magnetic_atom": -19.5}, {"order": "spins opposed in all of the Ag1–Cu pairs at 3.93 Å, all at 4.13 Å and none of the Ag1–Ag1 pairs at 5.77 Å", "energy_meV_per_magnetic_atom": -12.6}, {"order": "parallel spins", "energy_meV_per_magnetic_atom": 0}]}, "ground_state": {"method": "r²SCAN+U", "program": "dft", "energy_above_hull_meV_per_atom": 11}, "notes_on_the_results": {"notes": ["By their coarse meshes of k-points, the list's energies can be several meV off.", "Spins are opposed in all of the Ag1–Cu pairs at 3.92 Å and in none at 4.14 Å. The spins form alternating (001) layers, 3.9 Å apart. The pairs that F bridges at over 140° are Ag–F–Cu at 3.92 Å (143°), all opposed; and Ag–F–Cu at 4.14 Å (144 to 145°), all parallel.", "This is the lowest state found from 20 collinear starts. The list's distances and energies, per magnetic atom, are from rougher runs with fewer k-points, on the structure relaxed from parallel spins. With the two compared states relaxed and with the full k-points, this state lies 29 meV per magnetic atom below parallel spins. The list leaves out further states, from −13.0 up. The atoms that count as magnetic here are 1/3 of the Ag and all of the Cu.", "The electrons with a U may settle in several states, and this is the lowest that a search found in this cell.", "The crystal has moments on Ag, which has no U, and in our tests on such compounds the gap in r²SCAN+U was typically a third of HSE06's."]}}